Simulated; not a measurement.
{"formula": "Mn3Sn", "space_group": "P6_3/mmc", "property": "dilute substitutional solute", "of": {"solute": "Au"}, "method": {"name": "r²SCAN supercell, relaxed in a fixed cell and corrected for its strain", "program": "dft", "known_error": "In pure non-magnetic metals, plain r²SCAN missed 22 measured heats of solution by 0.13 eV on average and up to 0.5, 32 changes of volume by 0.6 Å³ and up to 3.8, with transition metals' the worst, and 18 bindings with a vacancy by 0.07 eV and up to 0.2, and all three heats at saturation were 0.3 to 0.7 eV too high; no compound was checked; no magnet was checked in this functional."}, "notes": ["One atom of Au took the place of one of Sn or Mn in an antiferromagnetic supercell of 64 atoms that repeats every 10.9 Å, and the atoms were relaxed in the fixed cell. Each of six unlike sites was calculated.", "No site between the atoms was calculated. Each relaxation kept its starting symmetry, so a lower form with less would have been missed. Zero-point motion and the entropy of vibrations are left out.", "The values leave out spin–orbit coupling.", "The remaining notes are on the crystal's structure and ground state.", "A real form can lie above another if it is made at high pressure or temperature. DFT can also misrank two forms, as r²SCAN puts rutile above anatase, and hcp Co above bcc.", "r²SCAN can give a metal moments that are too large, or that the real one lacks, and can choose the wrong order.", "r²SCAN's large moments on Mn made several metals' volumes over 5% too large in our tests."], "caution": "The crystal's structure or ground state is in some doubt; see the notes after the results.", "values": {"replaces": "Sn", "heat_of_solution_from_its_element_eV": -0.56, "chemical_potential_of_the_replaced_atom_for_that_heat_from_its_element_eV": -0.16, "heat_of_solution_at_saturation_eV": 0.47, "change_of_volume_Å3_per_solute_atom": -2.3}, "structure": {"cell": {"a": 5.744, "c": 4.621}, "sites": [["Mn", "6h", 0.8381, 0.6762, 0.25], ["Sn", "2c", "1/3", "2/3", 0.25]], "relaxed_in": "r²SCAN", "starting_structure": "a measured one from the Crystallography Open Database"}, "ground_state": {"method": "r²SCAN", "program": "dft", "energy_above_hull_meV_per_atom": 17, "magnetic_order": "antiferromagnetic"}, "notes_on_the_results": {"notes": ["Its heat of solution on Sn is −0.56 eV, counted from fcc Au (space group Fm-3m), so dissolving it gives off heat. That is for the growth of the host that favours the solute most, with a chemical potential, counted from the element at 0 K, of −0.16 eV for Sn, in equilibrium with elemental Mn. It would be −0.40 eV on Mn, −0.26 eV on Sn, −0.17 eV on Mn, −0.17 eV on Mn and 0.00 eV on Mn, in the growth that favours each. At saturation the heat on Sn is 0.47 eV, with chemical potentials, counted from the elements at 0 K, of −1.03 eV for Au and −0.16 eV for Sn, in equilibrium with elemental Mn and solid Mn₂Au from the Materials Project. The higher that is, the less dissolves.", "Relaxing moves the nearest atoms: 12 Mn by 0.04 Å inwards on average. By the cell's stress and the host's bulk modulus, each atom of Au would shrink the crystal by 2.3 Å³, or 14% of a mean atom's volume. The Au has next to no moment.", "The remaining notes are on the crystal's structure and ground state.", "The crystal lies 17 meV per atom above another structure of this formula, one built by analogy with a form of Ni₃Sn, in space group Pm-3m.", "A non-collinear magnetic order, of which none was calculated, is likely to be lower.", "In its magnetic order, a distortion strains the crystal by up to 0.4% and shifts atoms by up to 0.04 Å, which is averaged out in the structure that is given."]}, "run_times": {"this_property": ["Choice of a supercell: 2 s on 16 vCPUs (Intel Xeon).", "r²SCAN single point, 9 runs (spin-polarised): from 65 s (16 atoms, 756 k-points) to 9.8 min (64 atoms, 189 k-points) on 16 vCPUs (AMD EPYC), summing to 50 min.", "r²SCAN relaxation in a fixed cell, 12 runs (64 atoms, 16 k-points, spin-polarised): from 86 s (4 steps) to 3.0 min (6 steps) on 16 vCPUs (AMD EPYC), summing to 24 min.", "Together these used 20 vCPU-hours.", "Its runs, timed or not, include those on the perfect crystal, but not any shared ones behind its elements' energies and its competing phases."]}}